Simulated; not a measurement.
{"formula": "YCu4In", "space_group": "F-43m", "property": "Seebeck coefficient against doping and temperature", "of": {"carriers": "electrons"}, "method": {"name": "Boltzmann equation at a constant relaxation time, on r²SCAN's bands with spin–orbit coupling", "program": "The DFT code and BoltzTraP2 26.3.1", "known_error": "In our tests on six undoped semimetals at 300 K, it had the wrong sign in four, and missed the measured coefficients by 9 to 177 μV/K. In later tests with the DFT code on ScAs and WSi₂, whose bands overlap by over 1 eV, it had the right signs, and missed their small coefficients by up to 7 μV/K. Our only test on a doped crystal whose bands overlap by over 0.1 eV in r²SCAN was Cu₃SbSe₄, which is really a semiconductor, and there it missed measured coefficients by up to 340 μV/K."}, "notes": ["BoltzTraP2 interpolated the bands from 568 k-points that symmetry leaves distinct, and misses further points near the edges by about 1 meV.", "Each mass is that of one parabolic band with as many electrons and the same conductivity or Seebeck coefficient. Those are of the electrons alone, and count the undoped crystal's own among them.", "While one sign of carrier conducts, the coefficient depends on how the relaxation time changes with energy, and not on its length. The second set of values has scattering in proportion to the density of states, which in doped crystals missed measurements by more, nearly always falling short, and sometimes had the wrong sign. Among undoped semimetals it had the measured sign in CoSi, NbP, NbAs, TaAs and ScAs, but on r²SCAN's bands not in Fe₂VAl.", "Doping only moves the Fermi level in the static crystal's bands, which is crude at 10²¹ per cm³. Phonon drag and polarons are left out, and whether the crystal can be so doped or so heated isn't calculated."], "caution": "Some of these results are doubtful; see the notes after them.", "structure": {"cell": {"a": 7.178}, "sites": [["Y", "4a", 0, 0, 0], ["Cu", "16e", 0.6246, 0.6246, 0.6246], ["In", "4c", 0.25, 0.25, 0.25]], "relaxed_in": "r²SCAN", "starting_structure": "a calculated one from the Materials Project"}, "values": {"net_doping_per_cm3": [1e+18, 1e+19, 1e+20, 1e+21], "seebeck_coefficient_microvolt_per_K": {"300 K": [12, 8, -32, -32], "600 K": [8, 4, -34, -60], "900 K": [5, 2, -29, -84]}, "seebeck_coefficient_with_scattering_by_density_of_states_microvolt_per_K": {"300 K": [-94, -91, -38, 11], "600 K": [-73, -71, -45, 38], "900 K": [-52, -51, -36, 42]}, "conductivity_over_relaxation_time_1e18_per_ohm_m_s": {"300 K": [17, 17, 20, 84], "600 K": [23, 23, 25, 82], "900 K": [32, 32, 33, 80]}, "undoped_seebeck_coefficient_microvolt_per_K": {"300 K": 13, "600 K": 9, "900 K": 5}, "undoped_seebeck_coefficient_with_scattering_by_density_of_states_microvolt_per_K": {"300 K": -94, "600 K": -73, "900 K": -53}, "undoped_conductivity_over_relaxation_time_1e18_per_ohm_m_s": {"300 K": 17, "600 K": 23, "900 K": 32}, "undoped_carriers_of_each_sign_per_cm3": {"300 K": 6.3e+19, "600 K": 9.6e+19, "900 K": 1.6e+20}, "fermi_level_above_the_conduction_band_bottom_eV": {"300 K": [0.17, 0.17, 0.23, 0.57], "600 K": [0.2, 0.21, 0.26, 0.56], "900 K": [0.24, 0.24, 0.28, 0.53]}, "conductivity_mass_in_electron_masses": {"300 K": [0.15, 0.15, 0.16, 0.34], "600 K": [0.16, 0.16, 0.17, 0.34], "900 K": [0.2, 0.2, 0.21, 0.36]}, "seebeck_mass_in_electron_masses": {"300 K": [0.32, 0.32, 0.33, 1.1], "600 K": [0.34, 0.35, 0.36, 1.0], "900 K": [0.43, 0.44, 0.47, 1.0]}, "highest_power_factor_over_relaxation_time_1e10_W_per_m_K2_s": {"300 K": 8.7, "600 K": 30, "900 K": 57}, "doping_at_that_power_factor_per_cm3": {"300 K": 1e+21, "600 K": 1e+21, "900 K": 1e+21}, "seebeck_coefficient_at_that_power_factor_microvolt_per_K": {"300 K": -32, "600 K": -60, "900 K": -84}, "overlap_of_these_bands_eV": 0.18}, "ground_state": {"method": "r²SCAN", "program": "dft", "energy_above_hull_meV_per_atom": 0, "magnetic_order": "none"}, "notes_on_the_results": {"notes": ["The undoped crystal's own electrons and holes change the coefficient by 10 μV/K or more up to 10²⁰ per cm³ at 300 K, up to 10²⁰ at 600 K and up to 10²⁰ at 900 K, and the second set's often at heavier doping and lower temperature too. Those values, of which some even have their sign reversed, hang on the overlap, and on giving electrons and holes the same relaxation time. r²SCAN can close a real gap. HSE06 gives these bands no gap.", "The bands have an overlap of 0.18 eV, against an overlap of 0.19 eV without spin–orbit coupling. A narrow gap or an overlap can change much with the method, and these results with it.", "Within 0.3 eV of their bottom, the conduction bands have minima at X (3 valleys). Valleys with a barrier of under 15 meV between them count as one.", "If the real crystal has a gap, even HSE06 may leave it too narrow or closed, since the structure was relaxed without one, which can move the bonds that set it.", "The undoped values hang on the overlap, and the coefficient above all on the assumption that electrons and holes have the same relaxation time. At 300, 600 and 900 K the two sets disagree even in its sign, so the bands alone don't settle it.", "The highest power factor is sought among the dopings of 10¹⁷ to 10²¹ per cm³ that give the coefficient the carriers' own sign, and leave the Fermi level within 0.5 eV of the overlap. At 300, 600 and 900 K it is still rising at one of those limits. At 300, 600 and 900 K its coefficient is under 100 μV/K in size, so the carriers' own conduction of heat would leave a poor thermoelectric.", "The remaining notes are on the crystal's structure and ground state.", "The ground state's bands, in r²SCAN, touch or overlap only slightly, and that functional can close a real gap."]}, "run_times": {"this_property": ["r²SCAN+SOC single point with band energies (6 atoms, 8×8×8 k-mesh, bands at 22 k-points): 41 s on 4 vCPUs (AMD EPYC).", "r²SCAN+SOC single point with band energies, 3 runs (6 atoms, 8×8×8 k-mesh): from 20 s (bands at 135 k-points) to 29 s (bands at 201 k-points) on 16 vCPUs (AMD EPYC), summing to 75 s.", "BoltzTraP2, band interpolation and Boltzmann transport (6 atoms, 10 bands, 568 irreducible k-points): 28 s on 4 vCPUs (Intel Xeon).", "BoltzTraP2, band interpolation and search for valleys (6 atoms, 10 bands, 568 irreducible k-points): 26 s on 4 vCPUs (Intel Xeon).", "Together these used 26 vCPU-minutes."]}}